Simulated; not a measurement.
{"formula": "Ti3N2", "space_group": "R-3c", "property": "orbital make-up of the electronic states", "method": {"name": "r²SCAN, with Löwdin's projections of the states", "program": "our DFT code", "known_error": "In our tests on 61 crystals, our DFT code and VASP agreed within 0.05 eV on a centre and 1 point on a share nine times in ten, but another choice of orbitals often changes a share by 10 to 60% of itself, and typically moves a centre by 0.1 eV, or by 0.3 for an early metal's d and 0.7 for a metal's p."}, "notes": ["Our DFT code projects the states on free atoms' orbitals, made orthogonal by Löwdin's method, and our own script averages over energy, so counts and shares are approximate.", "A shell's centre is the mean energy of the middle 80% of its filled states, over all its element's atoms, and its marks are the means around their 10% and 90% points. Its count includes its share of the bonds, so a formally empty shell has one too.", "What a shell has below the lowest energy that is counted, as in the 2s bands of N, O and F, is left out, so its count can be short.", "Energies are from the Fermi level, and states are counted down to −12 eV. A shell may have gaps between its marks, so its centre is a mean and needn't be a level. Weight in a distant band can pull a mark far out, and the centre too.", "Densities of states are of both spins, and are converged to about 5%, except beside narrow peaks and in dips. Those at the Fermi level are averaged over about 0.1 eV, so beside a steep edge they take in its tail.", "The rest of the states lies in shells that aren't named, such as most elements' outer s, or in no orbital, as between the atoms. Most metals' empty p shells aren't projected on, so their neighbours' counts and shares take in part of that weight."], "values": {"filled_shells": {"Ti 3d": {"electrons_per_atom": 2.7, "centre_eV": -2.38, "lower_mark_eV": -5.9, "upper_mark_eV": -0.3}, "N 2p": {"electrons_per_atom": 4.1, "centre_eV": -5.1, "lower_mark_eV": -6.5, "upper_mark_eV": -3.8}}, "states_at_the_fermi_level_per_eV_per_atom": 0.39, "mean_states_per_eV_per_atom_in_ranges_from_the_fermi_level": {"−1.5 to 0 eV": 0.66, "−0.3 to 0 eV": 0.55, "0 to 0.3 eV": 0.31, "0 to 1.5 eV": 0.46}, "shares_at_the_fermi_level_percent": {"Ti 3d": 87, "N 2p": 6, "the rest": 7}, "states_at_the_fermi_level_per_eV_per_atom_of_its_element": {"Ti 3d": 0.57, "N 2p": 0.06}}, "structure": {"cell": {"a": 5.17, "c": 14.413}, "sites": [["Ti", "18e", 0.3233, 0, 0.25], ["N", "12c", 0, 0, 0.1595]], "relaxed_in": "r²SCAN", "starting_structure": "a calculated one from the Materials Project"}, "ground_state": {"method": "r²SCAN", "program": "our DFT code", "energy_above_hull_meV_per_atom": 55, "magnetic_order": "none"}, "notes_on_the_results": {"notes": ["Within 1.5 eV of the Fermi level the density of states, per eV and atom and averaged over about 0.1 eV, is highest (0.97) at −1.35 eV. It stays above half of that from −1.58 to −0.98 eV, which reaches beyond those 1.5 eV. Within 1.5 eV of the Fermi level it is lowest (0.25) at +1.00 eV.", "The remaining notes are on the crystal's structure and ground state.", "Another structure of this formula, one built by analogy with a form of Hf₃N₂, in space group R-3m, lies 45 meV per atom below the crystal."]}, "run_times": {"this_property": ["Our DFT code, r²SCAN single point with density of states (10 atoms, 8×8×8 k-mesh, 15×15×15 k-mesh for the density of states): 12 s on 16 vCPUs (AMD EPYC)."]}}